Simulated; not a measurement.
{"formula": "BeCl2", "space_group": "Ibam", "property": "relaxed structure and ground state", "method": {"name": "r²SCAN+rVV10", "program": "dft", "in_general": "The crystal is relaxed with density functional theory in a plane-wave PAW code, using r²SCAN+rVV10, with spin. That is r²SCAN, a meta-GGA functional, with the nonlocal rVV10 term for dispersion forces. DFT starts from a learned potential's guess (PET-MAD or PET-OMat) where that lies near the starting structure, and from the starting structure too where the guess goes far. A few collinear magnetic orders are tried wherever a moment survives, and the relaxation keeps the starting symmetry unless such an order lowers it. All this is at 0 K, for perfectly ordered crystals, without zero-point energy, spin–orbit coupling or a Hubbard U."}, "structure": {"cell": {"a": 5.155, "b": 9.693, "c": 5.204}, "sites": [["Be", "4a", 0, 0, 0.25], ["Cl", "8j", 0.2129, 0.1135, 0]], "relaxed_in": "r²SCAN+rVV10", "starting_structure": "a measured one from the Crystallography Open Database", "before_relaxation": {"space_group": "Ibam", "cell": {"a": 5.285, "b": 9.807, "c": 5.227}, "sites": [["Be", "4a", 0, 0, 0.25], ["Cl", "8j", 0.207, 0.1117, 0]]}}, "values": {"volume_Å3_per_atom": 21.67, "density_g_per_cm3": 2.04, "formation_energy_eV_per_atom": -1.692, "cohesive_energy_eV_per_atom": 3.86, "band_gap_eV": 6.96, "least_direct_gap_eV": 7.21, "magnetic_order": "none"}, "measured": ["Measured at an unlisted temperature: a = 5.285 Å, b = 9.807 Å and c = 5.227 Å (Zhurnal Neorganicheskoi Khimii 45, 1619, 2000; COD 1526848). The relaxed volume is 4.0% smaller. In the measured cell, the relaxed fractional coordinates put every atom within 0.04 Å of its measured place."], "notes_on_the_results": {"notes": ["Relaxed BeCl₂: space group Ibam, 6 atoms in the primitive cell, 21.67 Å³ per atom, 2.04 g/cm³", "Neighbours: Be has 4 Cl at 2.03 Å [BeCl₄ tetrahedron, angles 100 to 114°]. Cl has 2 Be at 2.03 Å (80° apart). The shortest Be–Be distance is 2.60 Å.", "The strongest bonds, judged by their lengths, form chains, and the shortest contact between those is Cl–Cl at 3.69 Å.", "Formation energy: −1.692 eV per atom, from hcp Be (space group P6_3/mmc) and Cl₂ molecules.", "Cohesive energy: 3.86 eV per atom, from free atoms. The elements' own are Be 3.89, Cl 1.31. The calculated values leave out spin–orbit coupling.", "Magnetism: no moments survive from a start with parallel spins.", "Band gap (r²SCAN+rVV10): 6.96 eV, indirect, from a point near k = (0.53, 0, 0) to Γ. The least direct gap is 7.21 eV, at Γ. Here k is in the reciprocal axes of the conventional cell."]}, "run_times": {"this_calculation": ["r²SCAN+rVV10 single point (6 atoms, 72 k-points, spin-polarised): 5 s on 4 vCPUs (AMD EPYC).", "r²SCAN+rVV10 relaxation (6 atoms, 72 k-points, 8 steps): 15 s on 4 vCPUs (AMD EPYC).", "r²SCAN+rVV10 relaxation (6 atoms, 300 k-points, 2 steps): 5 s on 16 vCPUs (AMD EPYC).", "r²SCAN+rVV10 single point with band energies, 2 runs (6 atoms, 75 k-points): 5 s (bands at 11 k-points) and 8 s (bands at 96 k-points) on 4 vCPUs (AMD EPYC).", "Together these used 3.5 vCPU-minutes."]}}